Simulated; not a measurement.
{"step": "AlH(CH3)2* → AlH(CH3)* + CH3*", "covered_by": "CH3*, 7 in the cell, or 7.5 a nm²", "face": "NiAl(110)", "about": "Part of a network of reactions for the thermal atomic layer deposition of NiAl on itself. The slab was cut from the crystal at rev-vdW-DF2's lattice (a = 2.881 Å), and is 6.2 Å thick, with its lowest 50% of atoms held and Al and Ni outermost. In rev-vdW-DF2 it had the lowest surface energy of 8 endings of 5 low-index faces that aren't polar, each in its smallest cell, at chemical potentials midway between those of the film's equilibria with its two neighbouring solids. In rev-vdW-DF2's tests of this slab with Cl, CO and an adatom, a finer k-mesh than the energies' moved an energy of adsorption by up to 0.02 eV (1.2%), a wider cell (where the site was the same) by 0.01 eV (1.1%), and more held layers by 0.04 eV (2.9%), where the percentages are of those energies' mean size.", "method": "Plane-wave PAW DFT in our DFT code. rev-vdW-DF2 made the structures and vibrations, from starts that learned potentials proposed, and r²SCAN+rVV10, optB88-vdW and RPBE are single points on those structures. optB88-vdW is close kin to rev-vdW-DF2, so their agreement shows little. RPBE has no dispersion, so it binds large fragments too weakly, to the slab and to each other. A star marks what is adsorbed. Energies are electronic, with no zero-point energy unless they say so. PET-MAD ran with D3 dispersion. The slab is Al32Ni32, with its lowest 32 atoms held, in a cell of 0.94 nm² by 22.5 Å, with a dipole correction. Its k-mesh is 2×2 shifted for structures and 3×3 for energies, which are extrapolated from a Gaussian smearing of 0.2 eV. Each energy had a search for lower electronic states. rev-vdW-DF2's also tested for a magnet, and the other methods have spin only where it found one. In a bond or a structure the slab's atoms are marked (s) and the layer's (l), and z is from the slab's highest atom under the layer alone. Atoms count as bonded within 1.22 times the sum of their covalent radii plus 0.1 Å, and hollows of different stacking aren't told apart. Wavenumbers are with the slab held still, so by the reduced mass the stretch of a bond to one of its atoms is too low, by up to about half where that atom is much the lighter. The layer is held still too, so the stretch of a heavy atom's bond to one of its light atoms can be several times too low. The layer's copies are spectators, and whatever the equation names is added to them. Every structure has that same count, which stay whole on the slab but are arranged anew, and its energy is taken against the layer alone, as its own search arranged it, which needn't be the lowest way. What is added can squeeze the spectators into the rest of a small cell, which can cost more than on a wide face at this coverage. Only a metal atom that is added, bare or in a complex, may bond to spectators, and not if one of its ligands is their like. Any other bond to one counts as another species, and so as another step. Whether such a layer would form, or last at a process's temperature, isn't tested here. Each reactant and product is at its lowest found, in a cell of its own with the whole layer. But AlH(CH3)2* was sought by landing the free molecule, so a lower form may lie behind a barrier. A path may pass through such a form, and the values still count from the given one.", "the_layer_alone_in_rev-vdW-DF2": {"copies_by_their_bonds": {"C to 1 Al and 2 Ni": 4, "C to 1 Al": 3}}, "search": "The learned potential PET-MAD began 18 scans and 40 guesses with the bonds half made, tried tops in 64 further arrangements of the spectators, and refined the lowest. Another search began from a low pose of AlH(CH3)2* that DFT had relaxed, and DFT also tried pulling that apart. DFT tried only the lowest few paths, and a lower one may exist. Moves between sites, of the spectators too, are taken to be faster than the step.", "known_errors": ["Against 15 barriers of small molecules on Ru, Rh, Ir and NiAl, derived from measurements (three are those of functionals that match molecular beams, one of them RPBE), the mean absolute error was 0.41 eV (46% of the mean size) in rev-vdW-DF2, 0.50 (55%) in r²SCAN+rVV10, 0.35 (39%) in optB88-vdW and 0.16 (18%) in RPBE. On average rev-vdW-DF2 put the 7 from the gas 0.56 eV (77%) too low, the 5 splittings on the surface 0.29 eV (31%) too low and the 3 recombinations 0.28 eV (22%) too high. In rev-vdW-DF2, 29 differences between them of over 0.2 eV (0.87 on average) were 58% off, and 86% had the right sign. So rev-vdW-DF2 missed our pass mark (0.2 eV and 25%, with differences under 50% off and 85% right in sign). RPBE met it. Trends between faces are barely tested. No measured case had a halogen, a precursor or a large ligand, or was on Mo or a silicide.", "In all 26 whole reactions that were checked against tabulated enthalpies (of metal halides, carbonyls and RuO₄), all four methods put the way from the gaseous precursor to the film too far uphill, by a mean 1.6 to 1.9 eV a molecule (47% to 57% of the mean size). Their spread doesn't show this error, and how it's shared among the steps is unknown.", "That check is of clean faces. Among spectators only two values were checked, water's binding among O on Ru and CO's barrier to burning among O on Rh (with 0.44 of a layer, against the measured 0.5), and the mean absolute error was 0.18 eV (20% of the mean size) in rev-vdW-DF2, 0.33 (37%) in r²SCAN+rVV10, 0.18 (21%) in optB88-vdW and 0.27 (30%) in RPBE. These are too few for a pass.", "A lower arrangement may exist. A fragment that is no step's reactant has seldom had such a start.", "Of 161 random states and tops on covered faces, a search twice as long from another seed found one lower by over 0.1 eV for 29 (18%), by 1.12 eV at most, and only a higher one for 25. It found one for 1 of the 2 that had none.", "In 14 random cases with no spin in the narrower cells, VASP's r²SCAN+rVV10 gave the saddles' heights over their two ends within 0.008 eV of this program's on average (1.0% of their mean size), and 0.04 eV at worst."], "outcome": "The top is a saddle that was converged on DFT's forces, with a negative curvature along its mode. DFT relaxations from its two sides gave the structures before and after it. Those could stop at 0.05 eV/Å, so either may be a shelf and no true minimum.", "top_above_the_reactants_eV": {"covered": {"r²SCAN+rVV10": 0.77, "optB88-vdW": 0.69, "RPBE": 0.84}, "clean": {"r²SCAN+rVV10": 0.31, "optB88-vdW": 0.43, "RPBE": 0.53}}, "top_above_the_free_molecule_eV": {"covered": {"r²SCAN+rVV10": -0.63, "optB88-vdW": -0.3, "RPBE": 1.16, "signs": "differ, but only by RPBE's"}, "clean": {"rev-vdW-DF2": -1.4, "r²SCAN+rVV10": -1.78, "optB88-vdW": -1.29, "RPBE": -0.54}}, "top_above_the_products_eV": {"covered": {"r²SCAN+rVV10": 1.22, "optB88-vdW": 0.98, "RPBE": 1.12}, "clean": {"rev-vdW-DF2": 0.11, "r²SCAN+rVV10": 0.2, "optB88-vdW": 0.04, "RPBE": 0.13}}, "reaction_energy_eV": {"covered": {"rev-vdW-DF2": -0.36, "r²SCAN+rVV10": -0.45, "optB88-vdW": -0.29, "RPBE": -0.28, "range": "0.17 eV, 49% of their mean size (0.16 eV without RPBE)", "signs": "agree"}, "clean": {"rev-vdW-DF2": 0.28, "r²SCAN+rVV10": 0.11}}, "rise_of_the_top_from_the_clean_face_eV": {"r²SCAN+rVV10": 1.14, "optB88-vdW": 0.99, "RPBE": 1.7, "signs": "agree"}, "entrance": "PET-MAD pressed the molecule through the layer onto the slab and lifted it off in several ways, and DFT relaxed only the highest point of the lowest one or two, with the height of its centre held and springs that keep its bonds from stretching far, which can raise it. A point whose layer then moved by over 0.8 Å is passed over, so the easiest way in may be lower. It lay 4.8 Å from the slab, and at -0.36 eV against the free molecule in rev-vdW-DF2. So no clear barrier over the gas was seen, but the potential may hide one further in.", "rates": {"about": "By transition-state theory, at kT/h over the highest in free energy of the top and the two sides, with no tunnelling, diffusion or count of equivalent paths. Where two fragments meet, a constant is per site, and is to be multiplied by both coverages. The adsorbate's atoms vibrate harmonically on a rigid slab, with imaginary modes and those under 50 cm⁻¹ raised to that, which understates the entropy of what is loosely bound. They leave out the layer's own vibrations and the entropy of its arrangements.", "°C": [200, 300, 400], "forward": {"rev-vdW-DF2_zero_point_change_to_the_top_eV": -0.05, "rev-vdW-DF2_prefactor_over_the_top_at_300_°C_per_s": "4.1e+12", "log10_rate_constant_per_s": {"rev-vdW-DF2": [6.0, 7.2, 8.0], "r²SCAN+rVV10": [4.9, 6.2, 7.2], "optB88-vdW": [5.7, 7.0, 7.8], "RPBE": [4.1, 5.6, 6.7], "range": [1.9, 1.6, 1.3], "range_without_RPBE": [1.1, 1.0, 0.8]}}, "backward": {"rev-vdW-DF2_zero_point_change_to_the_top_eV": 0.01, "rev-vdW-DF2_prefactor_over_the_top_at_300_°C_per_s": "1.8e+12", "log10_rate_constant_per_s": {"rev-vdW-DF2": [1.3, 3.2, 4.5], "r²SCAN+rVV10": [-0.9, 1.4, 3.0], "optB88-vdW": [1.7, 3.6, 4.9], "RPBE": [0.2, 2.3, 3.8], "range": [2.6, 2.2, 1.9], "range_without_RPBE": [2.6, 2.2, 1.9]}}, "from_the_gas": {"about": "Of an ideal gas that is trapped at every collision, and then either leaves or takes this step, on 15 sites a nm². It assumes a free way to where the path begins, which may be a ready hole in the layer, so the real chance may be orders of magnitude lower.", "collisions_per_site_and_s_at_10_Pa": [11000.0, 9600.0, 8900.0], "log10_chance_per_collision_if_the_way_in_is_free": {"rev-vdW-DF2": [-3.3, -3.8, -4.1], "r²SCAN+rVV10": [-0.8, -1.7, -2.3], "optB88-vdW": [-4.2, -4.5, -4.8], "RPBE": [-19.8, -17.4, -15.7], "range": [19.0, 15.7, 13.4], "range_without_RPBE": [3.4, 2.8, 2.5]}}}, "in_rev-vdW-DF2": {"apart": {"AlH(CH3)2*": "Al to 2 Al and 2 Ni; H to 1 Ni", "AlH(CH3)*": "Al to 2 Al and 2 Ni; H to 1 Ni", "CH3*": "C to 1 Al and 2 Ni"}, "along_the_path": {"before": {"eV_against_the_top_on_the_structures_mesh": -0.3, "parting_Al1–C2_Å": 2.03, "bonded": "Al to 2 Al and 2 Ni; H to 1 Ni"}, "top": {"eV_against_the_top_on_the_structures_mesh": 0.0, "parting_Al1–C2_Å": 2.57, "bonded": "Al to 2 Al and 2 Ni; C to 1 Al; H to 1 Ni"}, "after": {"eV_against_the_top_on_the_structures_mesh": -0.15, "parting_Al1–C2_Å": 3.13, "bonded": "Al to 2 Al and 2 Ni; C to 1 Al and 1 Ni; H to 1 Ni"}}, "at_the_top": {"bonds_to_the_slab_Å": {"Al1–Ni(s)": [2.38, 2.42], "Al1–Al(s)": [2.65, 2.92], "C2–Al(s)": [2.14], "H10–Ni(s)": [1.55]}, "own_bonds_Å": {"Al1–C6": 1.97, "Al1–H10": 1.81}, "bader_charge_e": 0.02, "bader_charges_e": {"Al1": 1.91, "C2": -0.74, "C6": -0.7}, "work_function_eV": {"the_layer_alone": 4.01, "with_it": 4.24}, "wavenumbers_cm-1": "131i 121 135 165 191 207 241 278 335 363 427 576 627 631 660 666 1081 1182 1216 1324 1391 1396 1400 1660 2611 2929 2968 3006 3021 3025", "to_the_nearest_spectators_Å": ["H10–H(l) 1.97", "H5–H(l) 2.16", "Al1–H(l) 2.83"], "structure_Å": "Al1 0.00 0.00 1.54; C2 1.72 -1.90 1.73; H3 2.28 -2.87 1.55; H4 0.82 -2.24 2.26; H5 2.36 -1.38 2.46; C6 -0.08 0.07 3.51; H7 -0.75 0.88 3.85; H8 -0.44 -0.87 3.95; H9 0.93 0.27 3.90; H10 1.07 1.41 1.17; Al(s) -1.69 1.38 -0.40; Al(s) 1.65 -1.05 -0.24; Ni(s) 0.76 1.30 -0.35; Ni(s) -0.87 -0.89 -0.49; H(l) 2.06 2.83 2.11; H(l) 4.36 -2.19 2.50; H(l) -1.42 -2.40 2.03"}}, "notes": ["In RPBE the reactant lies above the free molecule at this structure, so barriers and rates from that state mean little there."], "doubts": ["Some of these results are doubtful; see the notes after them."], "notes_on_the_results": {"doubts": ["In rev-vdW-DF2 1 of 6 starts of AlH(CH3)2* didn't stay as they were. The lowest of those became Al(CH3)2* + H*, 0.36 eV above the given state, which may be short-lived."]}, "run_times": ["a search for a fragment's layers with the learned potential PET-MAD (128 atoms): 3,520 s on 16 vCPUs (AMD EPYC).", "anneals by molecular dynamics, and relaxations with a learned potential, and not DFT (92 atoms): 120 s on one shared H100.", "relaxations with a learned potential, and not DFT (92 atoms): 2 s on one shared H100.", "rev-vdW-DF2 relaxation of a slab in our DFT code, 5 runs (92 atoms): 35 to 364 s each on 16 vCPUs (AMD EPYC, Intel Xeon).", "rev-vdW-DF2 single point on a slab in our DFT code, with a search for lower electronic states, 3 runs (92 to 102 atoms): 15 to 383 s each on 16 vCPUs (AMD EPYC, Intel Xeon).", "a search for a fragment's poses with the learned potential PET-MAD (74 atoms): 594 s on 16 vCPUs (AMD EPYC).", "a search for a step's saddles with the learned potential PET-MAD, 3 runs (74 to 102 atoms): 321 to 2,345 s each on 16 vCPUs (AMD EPYC, Intel Xeon).", "a search for a fragment's poses among spectators with the learned potential PET-MAD (102 atoms): 884 s on 16 vCPUs (Intel Xeon).", "rev-vdW-DF2 search for a saddle and its ends in our DFT code, with the learned potential PET-MAD choosing the steps, 3 runs (102 atoms): 478 to 1,754 s each on 16 vCPUs (AMD EPYC).", "r²SCAN+rVV10 single point on a slab in our DFT code, with a search for lower electronic states, 2 runs (92 to 102 atoms): 88 to 270 s each on 16 vCPUs (AMD EPYC, Intel Xeon).", "optB88-vdW single point on a slab in our DFT code, with a search for lower electronic states, 2 runs (92 to 102 atoms): 28 to 86 s each on 16 vCPUs (AMD EPYC, Intel Xeon).", "RPBE single point on a slab in our DFT code, with a search for lower electronic states, 2 runs (92 to 102 atoms): 21 to 50 s each on 16 vCPUs (AMD EPYC, Intel Xeon).", "rev-vdW-DF2 force constants of an adsorbate by finite differences in our DFT code, 2 runs (102 atoms): 274 to 492 s each on 16 vCPUs (AMD EPYC, Intel Xeon)."]}